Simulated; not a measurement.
{"formula": "AgAlSe2", "space_group": "I-42d", "property": "elastic stiffness", "method": {"name": "r²SCAN, from the stresses under strains of about 1% with the atoms relaxed, at 0 K", "program": "dft", "known_error": "In our tests of r²SCAN on semiconductors and insulators without moments, the bulk modulus was typically 6% from the measured one (167 crystals), and the shear modulus 4%, mostly too high (57)."}, "notes": ["The constants are the independent ones, in Voigt's notation, with x along a and y in the plane of a and b.", "The first three moduli are a polycrystal's, as Hill's means of Reuss's and Voigt's bounds, and they give the sound speeds and the Debye temperature. The hydrostatic bulk modulus is a single crystal's, in the limit of zero pressure. The minimum conductivity is Cahill's estimate of what vibrations alone would carry in the same solid fully disordered, at high temperature, and isn't the crystal's.", "An elastically stable crystal can still have unstable vibrations.", "The remaining notes are on the crystal's structure and ground state.", "r²SCAN puts Cu's and Ag's filled d levels too high, so such a compound's gap is typically 0.6 to 1.1 eV too narrow, and can close."], "values": {"bulk_modulus_GPa": 59.0, "shear_modulus_GPa": 17.6, "young_modulus_GPa": 48.1, "poisson_ratio": 0.36, "elastically_stable": true, "elastic_constants_GPa": {"C11": 78.1, "C12": 50.6, "C13": 51.4, "C33": 69.1, "C44": 21.5, "C66": 26.4}, "density_g_per_cm3": 4.94, "hydrostatic_bulk_modulus_GPa": 58.9, "bulk_modulus_bounds_GPa": [58.9, 59.1], "shear_modulus_bounds_GPa": [16.6, 18.7], "universal_anisotropy_index": 0.64, "bulk_over_shear_modulus": 3.35, "young_moduli_along_x_y_z_GPa": [36.0, 36.0, 28.0], "linear_compressibilities_along_x_y_z_per_TPa": [4.9, 4.9, 7.18], "longitudinal_sound_speed_km_per_s": 4.09, "transverse_sound_speed_km_per_s": 1.89, "mean_sound_speed_km_per_s": 2.13, "debye_temperature_K": 218, "minimum_lattice_thermal_conductivity_W_per_m_K": 0.52}, "measured": ["Measured: density 5.07 g/cm³ (chalcopyrite, X-ray)."], "structure": {"cell": {"a": 6.001, "c": 10.935}, "sites": [["Ag", "4a", 0, 0, 0], ["Al", "4b", 0, 0, 0.5], ["Se", "8d", 0.2875, 0.25, 0.125]], "relaxed_in": "r²SCAN", "starting_structure": "a measured one from the Crystallography Open Database"}, "ground_state": {"method": "r²SCAN", "program": "dft", "energy_above_hull_meV_per_atom": 0, "magnetic_order": "none"}, "run_times": {"this_property": ["r²SCAN relaxation in a fixed cell for the elastic constants, 2 runs (8 atoms, 5×5×5 k-mesh, 7 steps): 27 to 52 s each on 16 vCPUs.", "r²SCAN relaxation in a fixed cell for the elastic constants, 3 runs (8 atoms, 5×5×5 k-mesh): from 11 s (1 step) to 37 s (5 steps) on 4 vCPUs (AMD EPYC), summing to 77 s.", "Together these used 26 vCPU-minutes."]}}